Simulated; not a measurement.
{"formula": "TlLa3O6", "space_group": "Cmc2_1", "property": "effective masses", "method": {"name": "r²SCAN without spin–orbit coupling or phonons, as the bare bands' conductivity masses, averaged over each edge's carriers at 300 K", "program": "The DFT code and BoltzTraP2 26.3.1", "known_error": "We have no test on bands as narrow as its holes', whose masses depend strongly on the functional, and whose real carriers often hop as small polarons, while in our tests the electrons' masses of 12 semiconductors were 8% off HSE06's."}, "notes": ["A carrier's mass is the harmonic mean over directions.", "The distance to the next band is the least at one k-point, among the states within 0.1 eV of the edge.", "Spin–orbit coupling on its heavy atoms can change the masses markedly.", "Coordinates of k are in the reciprocal axes of the conventional cell.", "The remaining notes are on the crystal's structure and ground state.", "The gap in r²SCAN is typically 20 to 30% too narrow, by our tests."], "structure": {"cell": {"a": 9.492, "b": 11.925, "c": 5.889}, "sites": [["Tl", "4a", 0, 0.1786, 0], ["La", "4a", 0, 0.3975, 0.4349], ["La", "8b", 0.1982, 0.1077, 0.483], ["O", "4a", 0, 0.0258, 0.1968], ["O", "4a", 0, 0.2198, 0.6543], ["O", "8b", 0.1595, 0.4855, 0.7106], ["O", "8b", 0.1617, 0.2645, 0.2049]], "relaxed_in": "r²SCAN", "starting_structure": "a calculated one from the Open Quantum Materials Database"}, "values": {"electron_mass_mₑ": 0.74, "electron_masses_by_direction_mₑ": {"along c": 0.58, "along b": 0.8, "along a": 0.92}, "electron_density_of_states_mass_mₑ": 0.72, "effective_density_of_conduction_states_at_300_K_per_cm3": 1.5e+19, "conduction_bottom_at": "Γ", "distance_to_the_next_conduction_band_eV": 1.53, "hole_mass_mₑ": 4.3, "hole_masses_by_direction_mₑ": {"along c": 2.3, "along b": 5.3, "along a": 14}, "hole_density_of_states_mass_mₑ": 6.8, "effective_density_of_valence_states_at_300_K_per_cm3": 4.5e+20, "valence_top_at": "near k = (0, 0.56, 0)", "distance_to_the_next_valence_band_eV": 0.0}, "ground_state": {"method": "r²SCAN", "program": "dft", "energy_above_hull_meV_per_atom": 0, "magnetic_order": "none"}, "run_times": {"this_property": ["r²SCAN single point with band energies, 5 runs (20 atoms, 32 k-points): from 19 s (bands at 39 k-points) to 57 s (bands at 235 k-points) on 16 vCPUs, summing to 3.3 min.", "r²SCAN single point with band energies (20 atoms, 32 k-points, bands at 1 k-point): 19 s on 4 vCPUs (Intel Xeon).", "BoltzTraP2, band interpolation and Boltzmann transport (20 atoms, 10 bands, 489 irreducible k-points): 7 s on 4 vCPUs (AMD EPYC).", "Together these used 54 vCPU-minutes."]}}